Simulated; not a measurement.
{"film": "amorphous In–Ga–Zn oxide (In:Ga:Zn = 4:2:3)", "defect": "one added H", "method": "Plane-wave PAW DFT in VASP 6.6.1, with the potentials In_d, Ga_d_GW, Zn, O and H, at 450 eV, in a periodic amorphous cell of about 72 metal atoms, made self-consistent at the one k-point (¼, ¼, ¼). Each run begins with a rough one in PBEsol, which in a charged cell gives a BRMIX warning, as it starts from neutral atoms. Every run is a single point at a structure that r²SCAN relaxed in our DFT code, in a cell that a learned potential had quenched. A defect's structure is a minimum from a search about one site. It needn't be the lowest there, nor its charge the stable one. The cell has one defect for about 100 O, and a uniform background cancels any charge. Its O are matched to the perfect film's by the least movement, which also names any vacant site, and a distance from the defect is from the nearest of that site and its H. r²SCAN and LAK are meta-GGAs, and HSE06 is a screened hybrid. A hyperfine coupling, as ESR or ENDOR sees it, is between the cell's one unpaired electron and a nucleus, with the atoms at rest, scalar relativity and no spin–orbit coupling. It has an isotropic (Fermi contact) part and a dipolar one, and its principal values include both. The core's polarisation is included for O, and left out for the metals. The nuclear g-factors are 5.586 for ¹H, −0.758 for ¹⁷O, 1.231 for ¹¹⁵In, 1.344 for ⁶⁹Ga and 0.350 for ⁶⁷Zn, from PySCF's table. An atom's spin is that within its own sphere, so the atoms' spins add up to less than one, and H's small sphere holds only about 37% of a neutral H atom's. The spread is the share of the atoms over which the spin lies, by the participation ratio of their spins' sizes. The pattern's standard deviation is that in field of all the ESR lines together, resolved splittings included, from the couplings of all the cell's In, Ga and H, taken as those isotopes, over all directions, at a g of 2 and in a much greater field. It isn't one line's width, and where one nucleus gives most of it, ESR may see separate lines. In, Ga and Zn count as bonded to O within 2.65, 2.35 and 2.5 Å, and to H within 2.45, 2.2 and 2.25, and H to O within 1.3.", "film's_making": "The film is modelled by 6 cubic, periodic and stoichiometric cells of 168 atoms, with no surface and no hydrogen of their own. A learned potential cooled each from a melt, at 10 K/ps from 1,900 to 700 K, at no pressure. 2 more of this film's cells were dropped for beginning to crystallise. r²SCAN relaxed the cells to zero pressure, though a cube keeps a shear stress of about 1 GPa, and aged them: it put a vacancy (neutral, and +2) or a proton at each O, or a hydride beside each metal atom, relaxed, undid that and relaxed again, and kept any form that was over 0.04 eV lower with no O–O or metal–metal bond. A wider search can still find lower ones. A sputtered or ALD film isn't made so, and its structure may differ.", "known_errors": "Such a form is almost never the stable one, and many sites have none. Of about 2,100, 99% lay over the mean of the two neighbouring charges in HSE06, and a neutral H atom by 1.7 to 3.2 eV. In eight small radicals in r²SCAN, each element's largest principal values were on average within 3% of those of PySCF with all electrons. In another, whose spin lies in a p orbital of O, r²SCAN's isotropic part there was 50% too large, and HSE06's 4%. At a Zn with spin in its d shell, the core's term that is left out can exceed the isotropic coupling. In six defects' cells in r²SCAN, four k-points moved the largest isotropic coupling by at most 3%, though in three the gap closed, so a larger cell, which wasn't tried, might not hold the electron so. LAK's and HSE06's values are at r²SCAN's structure, and would differ at their own. No second code has repeated a film.", "lab_check": "Against the largest principal values at ten nuclei, of interstitial Zn in ZnSe, H in CaF₂, muonium in MgO and the radicals ZnH, GaO and InO, HSE06's median miss was 5%, with eight within 30%, which passes our bars of 15% and three quarters. r²SCAN's was 5%, and LAK's 6%. But the only Ga and In among them, in GaO and InO, were 46 and 68% too small in HSE06, 30 and 44% in r²SCAN, and 10 and 12% in LAK. We found no measured coupling of a vacancy, or in a film.", "series": "Hyperfine couplings: added H atoms in amorphous In–Ga–Zn oxide (In:Ga:Zn = 4:2:3)", "cell": {"name": "cell 1, site 120", "atoms_with_no_defect": "In32 Ga16 Zn24 O96", "side_Å": 12.83, "film's_density_g/cm³": 6.04}, "charge": "0", "hydrogen_is": "H on metal", "about_this_form": ["This form is a minimum in r²SCAN, but not in HSE06. Relaxing it in HSE06 in our DFT code led to another structure, with a move of 1.7 Å and a formation energy about 2.2 eV lower, whose highest electron lies in the conduction band. All values here, HSE06's included, are at r²SCAN's structure."], "electrons": "one fewer than O²⁻, OH⁻, H⁻ and H₂ need, as with a neutral H atom or a hole on O", "spin's_spread": {"r²SCAN": 0.046, "LAK": 0.045, "HSE06": 0.036}, "atom_with_the_most_spin_in_its_sphere": {"r²SCAN": "O 118", "LAK": "O 118", "HSE06": "O 118"}, "nuclei,_which_are_any_H_and_the_atoms_with_the_most_spin_or_contact_density": [{"nucleus": "¹H of atom 168", "neighbours_(and_how_many_O_each_metal_has)": "Zn at 1.80 Å (4 O), In at 2.04 Å (5 O); nearest O at 2.31 and 2.46 Å", "spin_in_s,_p_and_d": {"r²SCAN": "0.154 0.001 0.000", "LAK": "0.149 0.001 0.000", "HSE06": "0.182 0.001 0.000"}, "isotropic_coupling_MHz": {"HSE06": 691}, "principal_values_MHz": {"HSE06": [689, 690, 696]}}, {"nucleus": "¹⁷O of atom 118", "neighbours_(and_how_many_O_each_metal_has)": "Zn at 1.89 Å (4 O), Zn at 1.96 Å (4 O), In at 2.19 Å (6 O), In at 2.39 Å (6 O)", "from_the_defect_Å": 2.31, "in_the_perfect_film": "Zn at 1.90 Å (4 O), Zn at 1.97 Å (4 O), In at 2.20 Å (6 O), In at 2.27 Å (6 O)", "moved_from_there_Å": 0.83, "spin_in_s,_p_and_d": {"r²SCAN": "0.005 0.204 0.000", "LAK": "0.005 0.217 0.000", "HSE06": "0.006 0.236 0.000"}, "isotropic_coupling_MHz": {"HSE06": -27}, "principal_values_MHz": {"HSE06": [17, 17, -117]}}, {"nucleus": "¹⁷O of atom 79", "neighbours_(and_how_many_O_each_metal_has)": "Zn at 1.91 Å (4 O), Zn at 1.92 Å (4 O), Zn at 2.01 Å (4 O), Zn at 2.02 Å (5 O)", "from_the_defect_Å": 2.46, "in_the_perfect_film": "Zn at 1.90 Å (4 O), Zn at 1.92 Å (4 O), Zn at 2.00 Å (4 O), Zn at 2.01 Å (5 O)", "moved_from_there_Å": 0.03, "spin_in_s,_p_and_d": {"r²SCAN": "0.003 0.077 0.000", "LAK": "0.003 0.081 0.000", "HSE06": "0.003 0.067 0.000"}, "isotropic_coupling_MHz": {"HSE06": -22.6}, "principal_values_MHz": {"HSE06": [-9.6, -9.8, -48.3]}}, {"nucleus": "⁶⁷Zn of atom 64", "neighbours": "O at 1.89, 1.92, 2.03 and 2.13 Å; H at 1.80 Å; nearest metal Zn at 2.94 Å", "from_the_defect_Å": 1.8, "in_the_perfect_film": "O at 1.90, 1.92, 2.02 and 2.05 Å; nearest metal Zn at 2.91 Å", "moved_from_there_Å": 0.13, "spin_in_s,_p_and_d": {"r²SCAN": "-0.012 -0.010 0.095", "LAK": "-0.013 -0.012 0.104", "HSE06": "-0.015 -0.010 0.081"}, "isotropic_coupling_MHz": {"HSE06": -64.8}, "principal_values_MHz": {"HSE06": [-54.3, -57.9, -82.1]}}, {"nucleus": "¹¹⁵In of atom 14", "neighbours": "O at 2.09, 2.12, 2.21, 2.23 and 2.26 Å; H at 2.04 Å; nearest metal Ga at 3.01 Å", "from_the_defect_Å": 2.04, "in_the_perfect_film": "O at 2.03, 2.12, 2.20, 2.25, 2.33 and 2.37 Å; nearest metal Ga at 3.03 Å", "moved_from_there_Å": 0.28, "spin_in_s,_p_and_d": {"r²SCAN": "-0.001 0.014 0.016", "LAK": "-0.001 0.015 0.015", "HSE06": "-0.002 0.015 0.017"}, "isotropic_coupling_MHz": {"HSE06": -84}, "principal_values_MHz": {"HSE06": [-25, -111, -115]}}, {"nucleus": "¹¹⁵In of atom 16", "neighbours": "O at 2.14, 2.19, 2.19, 2.19, 2.21 and 2.22 Å; nearest metal Zn at 3.28 Å", "from_the_defect_Å": 3.43, "in_the_perfect_film": "O at 2.13, 2.17, 2.21, 2.22, 2.22 and 2.27 Å; nearest metal Zn at 3.28 Å", "moved_from_there_Å": 0.11, "spin_in_s,_p_and_d": {"r²SCAN": "-0.002 -0.002 0.000", "LAK": "-0.002 -0.002 0.000", "HSE06": "-0.002 -0.002 0.000"}, "isotropic_coupling_MHz": {"HSE06": -46.1}, "principal_values_MHz": {"HSE06": [-45.4, -45.9, -47.1]}}, {"nucleus": "¹¹⁵In of atom 12", "neighbours": "O at 2.13, 2.15, 2.16, 2.18, 2.37 and 2.39 Å; nearest metal Zn at 3.19 Å", "from_the_defect_Å": 4.53, "in_the_perfect_film": "O at 2.09, 2.12, 2.13, 2.14 and 2.29 Å; nearest metal Zn at 3.32 Å", "moved_from_there_Å": 0.19, "spin_in_s,_p_and_d": {"r²SCAN": "-0.003 -0.001 0.002", "LAK": "-0.003 -0.001 0.002", "HSE06": "-0.004 -0.001 0.003"}, "isotropic_coupling_MHz": {"HSE06": -101}, "principal_values_MHz": {"HSE06": [-98, -102, -103]}}], "ESR_pattern's_standard_deviation_mT": {"whole": {"r²SCAN": 16.9, "LAK": 15.7, "HSE06": 19.6}, "without_the_nucleus_that_adds_most": {"r²SCAN": 13.1, "LAK": 12.0, "HSE06": 15.2}}, "run_times": ["r²SCAN single point with spin, and hyperfine couplings, in VASP (169 atoms): 1,475 s on 16 vCPUs (Intel Xeon).", "LAK single point with spin, and hyperfine couplings, in VASP (169 atoms): 2,898 s on 16 vCPUs (AMD EPYC).", "HSE06 single point with spin, and hyperfine couplings, in VASP (169 atoms): 4,211 s on 32 vCPUs (AMD EPYC)."]}